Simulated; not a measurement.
{"formula": "Ni2HfSn", "space_group": "Fm-3m", "property": "relaxed structure and ground state", "method": {"name": "r²SCANh", "program": "dft", "in_general": "The crystal is relaxed with density functional theory in a plane-wave PAW code, using r²SCANh, a hybrid of r²SCAN with a tenth of exact exchange, with spin. DFT starts from a learned potential's guess (PET-MAD or PET-OMat) where that lies near the starting structure, and from the starting structure too where the guess goes far. A few collinear magnetic orders are tried wherever a moment survives, and the relaxation keeps the starting symmetry unless such an order lowers it. All this is at 0 K, for perfectly ordered crystals, without zero-point energy, spin–orbit coupling, a Hubbard U or long-range dispersion forces. Here r²SCAN relaxes each crystal first and searches its magnetic orders. r²SCANh then relaxes it again on a coarser k-mesh, and its energy is corrected to the usual mesh by the change that r²SCAN shows between the two. That leaves an error of about 2 meV per atom in an insulator, and up to 20 in a metal. Where both functionals give a crystal no moments and a gap of over 0.15 eV, and r²SCAN shows that the coarser mesh displaces its structure, that is corrected in the same way.", "caveats": ["Elemental Ni's magnetic order and energy are in doubt, since its d orbitals have several states. In our tests in HSE06, a ferromagnet of lower symmetry lay 0.05 eV per atom below the cubic one that was compared."]}, "notes": ["r²SCANh began from r²SCAN's result, and ran on a coarser k-mesh. Its energy is corrected to the usual mesh by the change that r²SCAN shows between the two, which in a metal leaves it uncertain by 5 to 20 meV per atom.", "Elemental Ni's magnetic order and energy are in doubt, since its d orbitals have several states. In our tests in HSE06, a ferromagnet of lower symmetry lay 0.05 eV per atom below the cubic one that was compared."], "structure": {"cell": {"a": 6.214}, "sites": [["Ni", "8c", 0.25, 0.25, 0.25], ["Hf", "4a", 0, 0, 0], ["Sn", "4b", 0.5, 0.5, 0.5]], "relaxed_in": "r²SCANh", "starting_structure": "a measured one from the Crystallography Open Database", "before_relaxation": {"space_group": "Fm-3m", "cell": {"a": 6.24}, "sites": [["Ni", "8c", 0.25, 0.25, 0.25], ["Hf", "4a", 0, 0, 0], ["Sn", "4b", 0.5, 0.5, 0.5]]}}, "values": {"volume_Å3_per_atom": 14.99, "density_g_per_cm3": 11.48, "formation_energy_eV_per_atom": -0.515, "band_gap_eV": 0.0, "magnetic_order": "none"}, "measured": ["Measured at an unlisted temperature: a = 6.240 Å (Journal of Magnetism and Magnetic Materials 30, 374, 1983; COD 1523151). The relaxed volume is 1.2% smaller."], "notes_on_the_results": {"notes": ["Relaxed Ni₂HfSn: space group Fm-3m, 4 atoms in the primitive cell, 14.99 Å³ per atom, 11.48 g/cm³", "Neighbours: Ni has 4 Hf at 2.69 Å, 4 Sn at 2.69 Å and 6 Ni at 3.11 Å. Hf has 8 Ni at 2.69 Å and 6 Sn at 3.11 Å. Sn has 8 Ni at 2.69 Å and 6 Hf at 3.11 Å.", "Formation energy: −0.515 eV per atom, from ferromagnetic fcc Ni (space group Fm-3m), hcp Hf (space group P6_3/mmc) and grey Sn (space group Fd-3m).", "Magnetism: no moments. No lower state with moments came from a search in r²SCAN, or from a start with high spins in r²SCANh.", "r²SCAN had relaxed the crystal to 15.09 Å³ per atom.", "Band gap (r²SCANh): none, so it is a metal."]}, "run_times": {"this_calculation": ["r²SCAN single point, 6 runs (4 atoms): from 3 s (5×5×5 k-mesh, spin-polarised) to 8 s (15×15×15 k-mesh) on 4 vCPUs (Intel Xeon), summing to 32 s.", "r²SCAN relaxation, 2 runs (4 atoms, 4 steps): 5 s (9×9×9 k-mesh) and 13 s (15×15×15 k-mesh) on 4 vCPUs (Intel Xeon).", "r²SCANh single point, 3 runs (4 atoms, 7×7×7 k-mesh): from 48 s to 2.4 min (spin-polarised) on 16 vCPUs (Intel Xeon), summing to 5.4 min.", "r²SCANh relaxation (4 atoms, 7×7×7 k-mesh, 4 steps): 2.0 min on 16 vCPUs (AMD EPYC).", "Together these used 2.0 vCPU-hours."]}}